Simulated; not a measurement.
{"formula": "AuSb", "space_group": "P6_3/mmc", "property": "Bader charges", "method": {"name": "r²SCAN, with Bader's analysis of the density", "program": "our DFT code", "known_error": "In our tests on over 100 crystals, our DFT code's and VASP's mean charges of an element differed by 0.01 e in the median, and by about 0.3 e at most, in perchlorates, where our DFT code's match a calculation with all the electrons."}, "notes": ["A Bader charge is not an oxidation state: in a salt it's usually smaller, and in an alloy it also counts how the atoms share the space.", "Our own script averages the atoms' charges, and gives any maximum of the density on a bond between two like atoms of a non-metal or metalloid to those atoms.", "Electrons between the atoms, as in an electride, count as an atom's unless the density has a maximum there.", "The values leave out spin–orbit coupling."], "caution": "The crystal's structure or ground state is in some doubt; see the notes after the results.", "values": {"mean_charges_e": {"Au": -0.47, "Sb": 0.47}, "mean_basin_volumes_Å3": {"Au": 22.5, "Sb": 24.9}}, "structure": {"cell": {"a": 4.423, "c": 5.598}, "sites": [["Au", "2a", 0, 0, 0], ["Sb", "2c", "1/3", "2/3", 0.25]], "relaxed_in": "r²SCAN", "starting_structure": "a calculated one from the Alexandria database"}, "ground_state": {"method": "r²SCAN", "program": "our DFT code", "energy_above_hull_meV_per_atom": 60, "magnetic_order": "none"}, "notes_on_the_results": {"notes": ["The remaining notes are on the crystal's structure and ground state.", "Another structure of this formula, one from Alexandria in space group Fm-3m, lies 33 meV per atom below the crystal."]}, "run_times": {"this_property": ["Our DFT code, r²SCAN single point with Bader charges (4 atoms, 2,700 k-points): 39 s on 4 vCPUs (Intel Xeon)."]}}